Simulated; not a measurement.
{"formula": "YVSe4", "space_group": "P-1", "property": "effective masses", "method": {"name": "r²SCAN+rVV10 without spin–orbit coupling or phonons, as the bare bands' conductivity masses, averaged over each edge's carriers at 300 K", "program": "The DFT code and BoltzTraP2 26.3.1", "known_error": "In our tests against HSE06 with spin–orbit coupling, r²SCAN's mean masses were 8% off for the electrons of 12 semiconductors and 13% off for the holes of nine, which were mostly too light."}, "notes": ["A carrier's mass is the harmonic mean over directions.", "The distance to the next band is the least at one k-point, among the states within 0.1 eV of the edge.", "Values are capped at 50 mₑ. A heavier mass is only rough, and the interpolation's noise can make it far too light.", "Coordinates of k are in the reciprocal axes of the conventional cell.", "The remaining notes are on the crystal's structure and ground state.", "The gap in r²SCAN+rVV10 is typically 20 to 30% too narrow, by our tests."], "structure": {"cell": {"a": 6.688, "b": 6.987, "c": 7.163, "alpha": 85.69, "beta": 90.3, "gamma": 81.68}, "sites": [["Y", "2i", 0.2033, 0.1986, 0.0611], ["V", "2i", 0.2982, 0.7641, 0.8056], ["Se", "2i", 0.0749, 0.038, 0.7288], ["Se", "2i", 0.1039, 0.5242, 0.7706], ["Se", "2i", 0.4006, 0.7784, 0.1067], ["Se", "2i", 0.4362, 0.2524, 0.3828]], "relaxed_in": "r²SCAN+rVV10", "starting_structure": "a calculated one from the Open Quantum Materials Database"}, "values": {"electron_mass_mₑ": 2.2, "electron_masses_by_direction_mₑ": {"along b": 1.0, "at 3° from the normal to the bc plane": 2.7, "at 2° from the normal to the ab plane": "over 50"}, "electron_mass_within_layers_mₑ": 1.5, "electron_density_of_states_mass_mₑ": 3.8, "effective_density_of_conduction_states_at_300_K_per_cm3": 1.9e+20, "conduction_bottom_at": "zone-boundary point k = (0, 0, 0.5)", "distance_to_the_next_conduction_band_eV": 0.25, "hole_mass_mₑ": 1.7, "hole_masses_by_direction_mₑ": {"at 15° from [11−1]": 1.4, "at 21° from [1−1−1]": 1.8, "at 19° from [101]": 2.2}, "hole_mass_within_layers_mₑ": 1.6, "hole_density_of_states_mass_mₑ": 3.5, "effective_density_of_valence_states_at_300_K_per_cm3": 1.7e+20, "valence_top_at": "near k = (0.44, 0, −0.17)", "distance_to_the_next_valence_band_eV": 0.03}, "ground_state": {"method": "r²SCAN+rVV10", "program": "dft", "energy_above_hull_meV_per_atom": 119, "magnetic_order": "none"}, "notes_on_the_results": {"notes": ["Electrons, whose edge lies at the zone-boundary point k = (0, 0, 0.5): 1.04 mₑ along b, 2.70 at 3° from the normal to the bc plane and 95 at 2° from the normal to the ab plane, with a harmonic mean of 2.24. Within the layers the mass runs from 1.04 mₑ along b to 2.70 at 2° from the normal to the bc plane, with a harmonic mean of 1.51. Their density-of-states mass, with all bands and valleys, is 3.80 mₑ. At the edge's own wavevector, the next band lies 0.49 eV higher. Among the states within 0.1 eV of the edge, that vertical distance falls to about 0.25 eV."]}, "run_times": {"this_property": ["r²SCAN+rVV10 single point with band energies, 5 runs (12 atoms, 36 k-points): from 10 s (bands at 85 k-points) to 36 s (bands at 320 k-points) on 16 vCPUs (AMD EPYC), summing to 1.9 min.", "r²SCAN+rVV10 single point with band energies (12 atoms, 36 k-points, bands at 1 k-point): 15 s on 4 vCPUs (AMD EPYC).", "BoltzTraP2, band interpolation and Boltzmann transport (12 atoms, 6 bands, 624 irreducible k-points): 8 s on 4 vCPUs (AMD EPYC).", "Together these used 32 vCPU-minutes."]}}